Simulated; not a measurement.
{"formula": "YO(NO3)", "space_group": "Pcca", "property": "dielectric response", "method": {"name": "r²SCAN perturbation theory for the field, and r²SCAN+rVV10 finite displacements for the vibrations, at 0 K", "program": "dft", "known_error": "In our tests against measurements, in r²SCAN, electronic permittivities of main-group and closed-shell compounds were typically 4% too high (65 crystals), and static ones under 20 were 4% off (85, mostly measured at room temperature)."}, "notes": ["The indices and the reflectance, at normal incidence, hold well below the gap and above the vibrations, and the polarisability is by Clausius and Mossotti's relation. A single permittivity is a mean over directions, and the single index and the reflectance follow from the mean electronic permittivity. The principal indices are listed lowest first, and the birefringence is their spread.", "Tensors have x along a and y in the plane of a and b, and a Born tensor is that of the atom at its site's listed position, with a row for each direction of the field. An element's sites are numbered in the structure's order.", "The listed frequencies are harmonic, at Γ and transverse, with each degenerate set given once. Stability away from Γ wasn't calculated.", "The remaining notes are on the crystal's structure and ground state.", "The gap in r²SCAN+rVV10 is typically 20 to 30% too narrow, by our tests."], "caution": "The crystal's structure or ground state is in some doubt; see the notes after the results.", "structure": {"cell": {"a": 5.449, "b": 9.186, "c": 5.45}, "sites": [["Y", "4c", 0, 0.1228, 0.25], ["N", "4c", 0, 0.6435, 0.25], ["O", "4c", 0, 0.5136, 0.25], ["O", "4d", 0.25, 0, 0.0105], ["O", "8f", 0.1404, 0.2823, 0.8926]], "relaxed_in": "r²SCAN+rVV10", "starting_structure": "a calculated one from the Alexandria database"}, "values": {"static_permittivity": 9.22, "electronic_permittivity": 3.32, "ionic_permittivity": 5.9, "refractive_index": 1.82, "principal_refractive_indices": [1.804, 1.808, 1.854], "birefringence": 0.05, "reflectance_below_the_gap": 0.085, "electronic_polarisability_Å3_per_formula_unit": 7.1, "static_permittivity_tensor": [[10.5, 0, 0], [0, 7.37, 0], [0, 0, 9.78]], "electronic_permittivity_tensor": [[3.25, 0, 0], [0, 3.44, 0], [0, 0, 3.27]], "born_charges_e": [{"site": "Y", "mean": 3.83, "tensor": [[4.03, 0, 0.15], [0, 3.42, 0], [-0.32, 0, 4.04]]}, {"site": "N", "mean": 2.19, "tensor": [[1.64, 0, 1.41], [0, 3.25, 0], [1.44, 0, 1.69]]}, {"site": "O1", "mean": -0.88, "tensor": [[-0.34, 0, -0.22], [0, -1.95, 0], [-0.2, 0, -0.35]]}, {"site": "O2", "mean": -2.39, "tensor": [[-2.66, 0.17, 0], [0.1, -1.85, 0], [0, 0, -2.66]]}, {"site": "O3", "mean": -1.37, "tensor": [[-1.34, 0.61, -0.5], [0.58, -1.43, 0.58], [-0.51, 0.62, -1.36]]}], "infrared_active_frequencies_cm-1": [60, 108, 113, 124, 130, 165, 188, 195, 202, 204, 230, 270, 321, 327, 383, 429, 546, 690, 717, 722, 823, 823, 1053, 1212, 1214, 1596], "permittivity_that_each_adds": [0.01, 0.88, 0.74, 0.1, 0.18, 0.0, 0.8, 0.05, 0.22, 0.17, 0.05, 0.02, 0.04, 0.56, 1.0, 0.46, 0.29, 0.0, 0.0, 0.0, 0.01, 0.01, 0.04, 0.09, 0.09, 0.1], "other_optical_frequencies_cm-1": [94, 103, 113, 155, 159, 172, 172, 175, 181, 181, 182, 184, 190, 205, 225, 233, 254, 277, 278, 280, 280, 345, 369, 379, 542, 548, 620, 627, 685, 685, 686, 719, 725, 823, 823, 1044, 1045, 1064, 1211, 1211, 1578, 1580, 1654], "highest_polar_longitudinal_frequency_cm-1": 1665}, "ground_state": {"method": "r²SCAN+rVV10", "program": "dft", "energy_above_hull_meV_per_atom": 0, "magnetic_order": "none"}, "notes_on_the_results": {"notes": ["Light that passes straight through the layers has indices of 1.804 and 1.808, which differ by 0.004.", "For a field straight across the layers the static permittivity is 7.37. Of the 5.90 that the ions add to the mean permittivity, 1.00 comes from the vibration at 383 cm⁻¹ (kinetic energy 82% O and 17% Y), 0.88 from that at 108 cm⁻¹ (64% O, 24% Y and 12% N) and 0.80 from that at 188 cm⁻¹ (55% O, 34% Y and 11% N). The polar vibrations' mean frequency, weighted by what each adds and taken over inverse squares, is 172 cm⁻¹.", "The lowest optical vibration's kinetic energy is 86% O, and the highest one's 65% N and 35% O.", "The structure's symmetry forbids piezoelectricity.", "The remaining notes are on the crystal's structure and ground state.", "The crystal's relaxation moved far from the starting structure.", "Only estimates put some other structures of this formula higher, so one may still be lower. They rest partly on a stored DFT result in the DFT code's r²SCAN, shifted by a fit to the scale of the DFT code's r²SCAN+rVV10, and partly on a structure that a learned potential relaxed, and DFT didn't."]}, "run_times": {"this_property": ["r²SCAN+rVV10 finite-difference Γ-point phonons with their ground state (24 atoms, 36 k-points): 60 s on 16 vCPUs (AMD EPYC).", "r²SCAN DFPT permittivity and Born charges with their ground state (24 atoms, 36 k-points, further k-points of its own for the field's response): 15 s on 16 vCPUs (AMD EPYC).", "Together these used 20 vCPU-minutes."]}}